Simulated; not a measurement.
{"defect": "interstitial H", "place": "0.5 Å into the Si from interface 1, Si(001) under Si₂N₂O", "stack": "Si₂N₂O on Si(001)", "series": ["interstitial H in a stack of Si₂N₂O on Si(001), by its depth at interface 1, Si(001) under Si₂N₂O"], "model": "The clean cell has 244 atoms and is 11.5 × 11.5 Å in the plane. It repeats 18 Å of Si and 10 Å of amorphous Si₂N₂O, with no vacuum. In the plane the Si has r²SCAN's lattice constant (a = 5.444 Å). The film is one small, fully bonded network of about 2.9 g/cm³, which stands in for the glass. The channel's atoms with one, two and three bonds to O or N number 2, 6 and 1 at interface 1, and 2, 6 and 1 at interface 2. The cell is one of 48 networks that were annealed by switching bonds under a model of springs, with eight H atoms on chosen sorts of site. The learned potential PET-MAD relaxed the lowest, and r²SCAN chose among eight for a low energy, a clean gap, a small field in the channel and a usual density. The first choice broke bonds as it aged, and this is a later one. The cell was aged until 47 anneals and pushes with PET-MAD proposed nothing that r²SCAN put 0.01 eV lower. r²SCAN then relaxed its atoms and its period. A real interface has many local structures, and this is only one.", "method": "Plane-wave PAW DFT in our DFT code, with waves that fade out about a cutoff of 510 eV and end at 561, the one k-point (¼, ¼, ¼) and 0.01 eV of Gaussian smearing. The meta-GGA r²SCAN and the screened hybrid HSE06 each relaxed all the atoms, at a fixed lattice. The learned potential PET-MAD, which knows no charge, relaxed 82 starts near this site and proposed 32 forms. Rough neutral single points, and then the relaxed states' orbitals, suggested which charges could be stable with the Fermi level between about -1.5 and 2.7 eV on HSE06's scale below. No charge past ±4 was tried, nor past ±2 in a cell that differs from the clean one only by an O atom or an added H. r²SCAN relaxed the likeliest forms, and some that were built by rule, with the charge +1, 0 or −1. In each charge that it held, it also relaxed any new form among the lowest two that another learned potential found from those forms and 32 or more distortions. That search had two rounds, whose starts and forms are counted together, repeats included. The second had more and other distortions, and handed up to twice as many forms to r²SCAN. HSE06 relaxed the lowest of them and further starts, with the charge +1, 0 or −1. Each charge's lowest state was then solved again, in every functional, with a free spin and a search for lower electronic states. A charge counts only if it stays at the defect. Its periodic images are removed by this study's own solution of Komsa and Pasquarello's model, with a Gaussian charge and a fitted dipole between layers of calculated permittivity, lined up at the far atoms. As a check, HSE06 relaxed each state again in a cell of twice the area, without that search. A layer's band edges are calculated apart, in the same functional on a k-mesh, and lined up by the potential at its inner atoms. They are the bulk material's, and lack a thin layer's confinement, though a monolayer's are those of the lone sheet. A crystal's have r²SCAN's shift from spin–orbit coupling, which nothing else has, and a glass's lie in the tails of its bands. No energy has vibrations or temperature.", "known_errors": "Against 10 measured levels of dangling bonds at Si and SiC under SiO₂, HSE06 was 0.58 eV off on average (28% of the gap). That failed our check, as it did no better between like cases than predicting no change. On Si its +1/0 levels were on average 0.31 eV too low (28%), and its 0/−1 levels 0.13 eV too high (12%). On SiC those of a C adatom over a second-layer C, which may not be the measured centre, were 2.01 eV too high (62%). Against 46 measured levels of main-group defects in bulk crystals, placed in the middle of such stacks' channels, HSE06 gave a value for 43, and was 0.13 eV off on average (7% of the gap). That missed our marks, but beat predicting no change between like cases. Against 24 measured levels of transition metals placed likewise, HSE06 was 0.18 eV off on average (13% of the gap). That passed our check. Against 9 measured levels in insulators, which are less surely assigned, HSE06 gave a value for 7, and was 0.54 eV off on average (8% of the insulator's calculated gap), mostly too low. That missed our marks, but beat predicting no change between like cases. Against 36 measured valence offsets at insulators, HSE06 was 0.73 eV off on average (36% of their size), mostly too low. That missed our marks, but beat predicting no change between like cases. HSE06's isotropic hyperfine couplings were a median of 22% from 9 measured ones. That missed our marks, but beat predicting no change between like cases. A 4×4 k-mesh moved r²SCAN's formation energies of seven defects by up to 0.03 eV (about 1%) in a stack on Si that is 12 Å wide, and a Si vacancy's by 0.18 eV (about 5%) in one of 11 Å. The search for forms had one round unless the method says two, and it can miss a lower one, above all in a glass. After one round, a harder search put some charge over 0.1 eV lower in r²SCAN in 18 of 70 random defects, by 0.55 eV on average (19% of those formation energies) and up to 1.3. After two, a third round did so in 8 of 50 others, by 0.47 eV on average (23% of those formation energies) and up to 1.0. A state with fewer than two unpaired electrons had our DFT code's light search for lower electronic states, and its standard one lowered none of 180 such states. In 139 defects, VASP's r²SCAN levels on the same structures differed by 0.02 eV on average (0.8% of the first layer's HSE06 gap).", "notes": ["In HSE06 these atoms have left their sites in the clean stack, by up to 1.5 Å: in charge +1, Si113. The energies and levels of such a charge include that rearrangement.", "A cell of twice the area moves HSE06's energy of charge −1 by -0.18 eV, so the values aren't converged to better than that."], "conventions": "Edges, levels and orbitals count from each functional's own valence edge of Si, where that layer comes nearest to the defect. A formation energy has the Fermi level there, and exchanges atoms with H₂ molecules. Atoms keep their numbers in the clean stack. The near atoms' places count from the defect's centre, with z across the layers. Each is at its periodic image nearest that, so a bond may cross the cell's edge. An IAO charge is an atom's charge in our DFT code's intrinsic atomic orbitals. A distortion includes any shift of whole layers against each other, which so small a cell can exaggerate.", "band_edges_eV": {"HSE06": {"Si": {"valence": 0.0, "conduction": 1.13}, "amorphous Si₂N₂O": {"valence": -1.5, "conduction": 3.51}}, "HISS": {"Si": {"valence": 0.0, "conduction": 1.41}, "amorphous Si₂N₂O": {"valence": -1.8, "conduction": 4.09}}, "TASK": {"Si": {"valence": 0.0, "conduction": 1.0}, "amorphous Si₂N₂O": {"valence": -1.39, "conduction": 3.9}}, "r²SCAN": {"Si": {"valence": 0.0, "conduction": 0.76}, "amorphous Si₂N₂O": {"valence": -1.14, "conduction": 2.93}}, "G₀W₀ from HSE06, in the bulk crystal, on HSE06's scale, with no like correction to the defect's levels": {"known_error": "G₀W₀'s edges aren't shown to be better than the hybrids'. It has no vertex terms or vibrations, its gap of Si is 1.41 eV, or 26% over the 1.12 measured at room temperature, and a start from r²SCAN made seven crystals' gaps 6 to 15% narrower.", "Si": {"valence": -0.55, "conduction": 0.86}}}, "lowest held charges as the Fermi level rises through the gap of Si": {"HSE06": ["+1", "−1"], "HISS": ["+1", "−1"], "TASK": ["+1", "−1"], "r²SCAN": ["+1", "−1"]}, "charge_transition_levels": [{"charges": "+1/0", "eV": {"HSE06": 1.05, "HISS": 1.26, "TASK": 0.71, "r²SCAN": 0.63}, "against Si": {"in the gap": ["HSE06", "HISS", "TASK", "r²SCAN"]}, "in_HSE06": {"both_charges_can_be_the_lowest": false, "mass_weighted_distortion_angstrom_root_u": 10.3, "note": "The two charges differ in their bonds, so the distortion and any relaxation energy include that rebonding, which may have a barrier.", "from the edges of Si, eV": {"over_valence": 1.05, "under_conduction": 0.08}, "from the edges of amorphous Si₂N₂O, eV": {"over_valence": 2.55, "under_conduction": 2.46}, "at the fixed atoms of charge 0": {"vertical_level_eV": 0.42, "relaxation_energy_eV": 0.63}, "eV in a cell of twice the area": 0.89}}, {"charges": "+1/−1", "eV": {"HSE06": 0.77, "HISS": 0.98, "TASK": 0.44, "r²SCAN": 0.45}, "against Si": {"in the gap": ["HSE06", "HISS", "TASK", "r²SCAN"]}, "in_HSE06": {"both_charges_can_be_the_lowest": true, "mass_weighted_distortion_angstrom_root_u": 12.0, "note": "The two charges differ in their bonds, so the distortion and any relaxation energy include that rebonding, which may have a barrier.", "from the edges of Si, eV": {"over_valence": 0.77, "under_conduction": 0.36}, "from the edges of amorphous Si₂N₂O, eV": {"over_valence": 2.27, "under_conduction": 2.74}, "eV in a cell of twice the area": 0.62}}, {"charges": "0/−1", "eV": {"HSE06": 0.48, "HISS": 0.71, "TASK": 0.16, "r²SCAN": 0.27}, "against Si": {"in the gap": ["HSE06", "HISS", "TASK", "r²SCAN"]}, "in_HSE06": {"both_charges_can_be_the_lowest": false, "mass_weighted_distortion_angstrom_root_u": 8.3, "note": "The two charges differ in their bonds, so the distortion and any relaxation energy include that rebonding, which may have a barrier.", "from the edges of Si, eV": {"over_valence": 0.48, "under_conduction": 0.64}, "from the edges of amorphous Si₂N₂O, eV": {"over_valence": 1.98, "under_conduction": 3.03}, "eV in a cell of twice the area": 0.35}}], "U = E(q+1) + E(q−1) − 2E(q), in eV, by q": {"0": {"HSE06": -0.57, "HISS": -0.55, "TASK": -0.56, "r²SCAN": -0.36}}, "charge_states": [{"charge": "+1", "formation_energy_eV": {"HSE06": -0.1, "HISS": -0.38, "r²SCAN": 0.25}, "in_HSE06": {"net_spin_moment_mu_B": 0, "atoms": [{"atom": "H245", "bonds_angstrom": {"Si111": 1.503}, "iao_charge": -0.16}, {"atom": "Si111", "bonds_angstrom": {"H245": 1.503, "O227": 1.649, "Si102": 2.318, "Si107": 2.398}, "bond_angles_degrees": [99.8, 103.9, 107.1, 107.8, 108.3, 127.4], "iao_charge": 0.7, "iao_charge_in_the_clean_stack": 0.59}, {"atom": "Si113", "bonds_angstrom": {"N123": 1.774, "Si213": 2.29, "Si108": 2.325, "Si104": 2.436}, "bond_angles_degrees": [93.4, 106.0, 110.3, 113.8, 114.3, 117.5], "iao_charge": 0.42, "iao_charge_in_the_clean_stack": -0.08}, {"atom": "N123", "bonds_angstrom": {"Si184": 1.751, "Si113": 1.774, "Si114": 1.797}, "bond_angles_degrees": [88.2, 128.6, 142.8], "iao_charge": -1.05, "iao_charge_in_the_clean_stack": -1.08}, {"atom": "Si213", "bonds_angstrom": {"N159": 1.721, "N165": 1.722, "O221": 1.813, "Si113": 2.29}, "bond_angles_degrees": [86.4, 90.2, 103.8, 111.6, 116.0, 147.6], "iao_charge": 1.11, "iao_charge_in_the_clean_stack": 1.15}], "new_bonds_angstrom": {"Si111–H245": 1.5, "Si113–N123": 1.77, "Si213–O221": 1.81}, "broken_bonds_angstrom": {"Si111–Si113": 4.29, "N123–Si213": 2.98}, "largest_move_of_a_host_atom_angstrom": {"within 5 Å": 1.53, "beyond": 0.35}, "included_correction_for_periodic_images_eV": 0.07, "near_atoms_angstrom": {"H245": [-0.04, 0.01, -0.11], "Si111": [-0.11, -1.43, -0.52], "Si213": [0.63, 1.71, 1.34], "O221": [1.04, 0.13, 2.14], "O227": [-0.44, -2.31, 0.83], "N159": [-0.93, 1.53, 2.04], "Si113": [0.24, 2.84, -0.61], "Si107": [1.86, -1.55, -1.9], "Si102": [-1.97, -1.52, -1.9], "Si207": [2.63, -0.52, 1.82], "N156": [3.35, 0.25, 0.39], "Si188": [-0.34, 0.51, 3.33], "Si104": [-1.89, 2.3, -1.65], "N173": [2.52, -2.2, 1.45], "Si108": [2.0, 2.29, -2.03], "Si94": [-1.87, 0.47, -3.17], "N134": [-3.8, 0.06, 0.37], "N165": [1.81, 2.5, 2.32], "N123": [0.4, 4.43, 0.17], "Si114": [0.23, -5.49, -0.58], "Si184": [0.89, 5.22, 1.65]}}, "change of HSE06's formation energy in a cell of twice the area, eV": 0.12, "higher_forms_without_the_electronic_search": {"HSE06": [{"eV_higher": 0.16, "net_spin_moment_mu_B": 0, "new_bonds_angstrom": {"Si111–H245": 1.71, "Si113–H245": 1.65}, "broken_bonds_angstrom": {"Si111–Si113": 3.27}}], "r²SCAN": [{"eV_higher": 0.06, "net_spin_moment_mu_B": 0, "new_bonds_angstrom": {"N158–H245": 1.03}}, {"eV_higher": 0.26, "net_spin_moment_mu_B": 0, "new_bonds_angstrom": {"N159–H245": 1.03}}, {"eV_higher": 0.5, "net_spin_moment_mu_B": 0, "new_bonds_angstrom": {"Si113–H245": 1.62, "Si213–H245": 1.54}, "broken_bonds_angstrom": {"Si113–Si213": 2.82}}, {"eV_higher": 0.76, "net_spin_moment_mu_B": 0, "new_bonds_angstrom": {"O227–H245": 1.0}}]}}, {"charge": "0", "formation_energy_eV": {"HSE06": 0.95, "HISS": 0.88, "r²SCAN": 0.88}, "in_HSE06": {"net_spin_moment_mu_B": 1, "atoms": [{"atom": "H245", "bonds_angstrom": {"Si111": 1.518}, "iao_charge": -0.12}, {"atom": "Si113", "bonds_angstrom": {"Si108": 2.264, "Si213": 2.277, "Si104": 2.332}, "bond_angles_degrees": [107.0, 110.6, 123.8], "iao_charge": -0.06, "iao_charge_in_the_clean_stack": -0.08}, {"atom": "Si111", "bonds_angstrom": {"H245": 1.518, "O227": 1.642, "Si102": 2.329, "Si107": 2.409}, "bond_angles_degrees": [100.7, 104.3, 105.9, 107.7, 107.7, 129.1], "iao_charge": 0.69, "iao_charge_in_the_clean_stack": 0.59}], "new_bonds_angstrom": {"Si111–H245": 1.52}, "broken_bonds_angstrom": {"Si111–Si113": 3.21}, "largest_move_of_a_host_atom_angstrom": {"within 5 Å": 0.48, "beyond": 0.14}, "hirshfeld_spins": {"Si113": 0.38, "Si111": 0.11}, "hyperfine_couplings_MHz": [{"atom": "Si113", "isotope": "Si-29", "isotropic": -305.5, "principal_values": [-413.9, -252.3, -250.3]}, {"atom": "Si111", "isotope": "Si-29", "isotropic": -249.9, "principal_values": [-268.9, -241.5, -239.2]}, {"atom": "H245", "isotope": "H-1", "isotropic": 14.3, "principal_values": [-0.1, 1.7, 41.2]}, {"atom": "Si99", "isotope": "Si-29", "isotropic": -34.3, "principal_values": [-40.7, -31.7, -30.4]}], "localised_orbitals": [{"eV": 0.48, "spin": "up", "filling": 1.0, "share_on_the_near_atoms": 0.67, "largest_shares": {"Si113": 0.3, "H245": 0.12, "Si111": 0.05, "Si108": 0.05}}], "included_correction_for_periodic_images_eV": 0.0, "near_atoms_angstrom": {"H245": [0.0, 0.0, 0.0], "Si111": [-0.12, -1.43, -0.5], "Si113": [0.14, 1.74, -0.96], "O227": [-0.54, -2.33, 0.8], "O221": [1.09, 0.02, 2.32], "N159": [-0.87, 1.81, 1.94], "Si213": [0.42, 2.69, 1.1], "Si107": [1.85, -1.58, -1.88], "Si102": [-1.97, -1.54, -1.9], "Si188": [-0.23, 0.64, 3.12], "Si207": [2.57, -0.5, 1.85], "N156": [3.35, 0.25, 0.41], "Si104": [-2.0, 2.17, -1.78], "N173": [2.52, -2.19, 1.45], "Si108": [2.04, 2.14, -2.12], "Si94": [-1.95, 0.37, -3.28], "N134": [-3.82, 0.08, 0.36]}}, "change of HSE06's formation energy in a cell of twice the area, eV": -0.04, "higher_forms_without_the_electronic_search": {"r²SCAN": [{"eV_higher": 0.1, "net_spin_moment_mu_B": 1, "new_bonds_angstrom": {"Si113–H245": 1.5}, "broken_bonds_angstrom": {"Si111–Si113": 3.82}}, {"eV_higher": 0.59, "net_spin_moment_mu_B": 1, "new_bonds_angstrom": {"Si104–H245": 1.55}}]}}, {"charge": "−1", "formation_energy_eV": {"HSE06": 1.43, "HISS": 1.59, "r²SCAN": 1.15}, "in_HSE06": {"net_spin_moment_mu_B": 0, "atoms": [{"atom": "H245", "bonds_angstrom": {"Si113": 1.493}, "iao_charge": -0.12}, {"atom": "Si111", "bonds_angstrom": {"O227": 1.678, "Si102": 2.343, "Si114": 2.369, "Si107": 2.403}, "bond_angles_degrees": [94.1, 102.6, 107.2, 108.3, 112.4, 130.8], "iao_charge": 0.54, "iao_charge_in_the_clean_stack": 0.59}, {"atom": "Si113", "bonds_angstrom": {"H245": 1.493, "Si213": 2.26, "Si108": 2.289, "Si104": 2.351}, "bond_angles_degrees": [102.6, 105.9, 106.6, 110.5, 114.2, 117.3], "iao_charge": 0.06, "iao_charge_in_the_clean_stack": -0.08}, {"atom": "Si114", "bonds_angstrom": {"N137": 1.751, "Si106": 2.319, "Si111": 2.369, "Si105": 2.381}, "bond_angles_degrees": [92.7, 99.4, 106.9, 111.2, 117.7, 124.9], "iao_charge": 0.44, "iao_charge_in_the_clean_stack": 0.82}, {"atom": "N123", "bonds_angstrom": {"Si184": 1.642, "Si213": 1.655}, "bond_angles_degrees": [115.5], "iao_charge": -1.2, "iao_charge_in_the_clean_stack": -1.08}], "new_bonds_angstrom": {"Si111–Si114": 2.37, "Si113–H245": 1.49}, "broken_bonds_angstrom": {"Si111–Si113": 3.9, "Si114–N123": 3.01}, "largest_move_of_a_host_atom_angstrom": {"within 5 Å": 1.12, "beyond": 0.22}, "included_correction_for_periodic_images_eV": 0.09, "near_atoms_angstrom": {"H245": [0.09, 0.12, -0.75], "Si113": [0.14, 1.61, -0.83], "Si111": [-0.05, -2.29, -0.71], "O227": [-0.42, -2.17, 0.93], "O221": [1.06, -0.05, 2.34], "N159": [-0.88, 1.76, 2.0], "Si213": [0.43, 2.63, 1.17], "Si107": [1.9, -1.59, -1.93], "Si102": [-1.95, -1.62, -1.9], "Si207": [2.55, -0.52, 1.85], "Si188": [-0.23, 0.6, 3.14], "N156": [3.35, 0.23, 0.42], "Si104": [-1.96, 2.15, -1.74], "Si108": [1.99, 2.13, -2.07], "N173": [2.54, -2.21, 1.46], "Si94": [-1.92, 0.34, -3.23], "N134": [-3.81, 0.07, 0.37], "N123": [0.28, 4.2, 0.66], "Si114": [0.2, -4.65, -0.65], "N137": [0.58, -4.65, 1.06], "Si184": [0.82, 5.34, 1.72], "Si105": [-1.9, -5.28, -1.58], "Si106": [2.11, -5.31, -1.77]}}, "change of HSE06's formation energy in a cell of twice the area, eV": -0.18, "higher_forms_without_the_electronic_search": {"r²SCAN": [{"eV_higher": 0.55, "net_spin_moment_mu_B": 0, "new_bonds_angstrom": {"Si111–H245": 1.51}}, {"eV_higher": 0.71, "net_spin_moment_mu_B": 0, "new_bonds_angstrom": {"Si188–H245": 1.5}}, {"eV_higher": 0.98, "net_spin_moment_mu_B": 0, "new_bonds_angstrom": {"Si110–H245": 1.48}}, {"eV_higher": 1.05, "net_spin_moment_mu_B": 0, "new_bonds_angstrom": {"N134–H245": 1.02}, "broken_bonds_angstrom": {"Si112–N134": 3.45}}, {"eV_higher": 1.13, "net_spin_moment_mu_B": 0, "new_bonds_angstrom": {"Si117–H245": 1.64, "Si213–H245": 1.63}}, {"eV_higher": 1.4, "net_spin_moment_mu_B": 0, "new_bonds_angstrom": {"Si113–H245": 1.6}}, {"eV_higher": 1.65, "net_spin_moment_mu_B": 0, "new_bonds_angstrom": {"Si215–H245": 1.56}}]}}], "agreement_of_the_functionals": {"formation_energies_of_one_sign": "2 of 3"}, "run_times": ["r²SCAN relaxation in our DFT code, 38 runs (244 to 245 atoms): 43 to 1,301 s each on 16 vCPUs (AMD EPYC, Intel Xeon, Intel Xeon 6975P-C).", "search of the defect's forms with the learned potential PET-MAD, 2 runs (245 atoms): 356 to 591 s each on 16 vCPUs (AMD EPYC, Intel Xeon).", "r²SCAN single point with a search for lower states in our DFT code, 5 runs (244 to 245 atoms): 87 to 504 s each on 16 vCPUs (AMD EPYC, Intel Xeon).", "r²SCAN rough single points on the proposed forms in our DFT code, 8 runs (245 atoms): 59 to 143 s each on 16 vCPUs (AMD EPYC, Intel Xeon).", "relaxations with a learned potential, and not DFT, 6 runs (245 atoms): 7 to 14 s each on one shared H100.", "HSE06 relaxation in our DFT code, 5 runs (244 to 245 atoms): 251 to 1,077 s each on 16 vCPUs (AMD EPYC, AMD EPYC 9755, Intel Xeon 6975P-C).", "HSE06 single point with a search for lower states in our DFT code, 5 runs (244 to 245 atoms): 364 to 1,318 s each on 32 vCPUs (AMD EPYC, Intel Xeon).", "HISS single point with a search for lower states in our DFT code, 4 runs (244 to 245 atoms): 365 to 633 s each on 32 vCPUs (AMD EPYC).", "TASK single point with a search for lower states in our DFT code, 4 runs (244 to 245 atoms): 93 to 416 s each on 16 vCPUs (AMD EPYC, Intel Xeon).", "HSE06 relaxation in our DFT code (488 atoms): 35 s on one H200.", "HSE06 relaxation in our DFT code, 2 runs (489 atoms): 649 to 822 s each on 32 vCPUs (AMD EPYC).", "HSE06 relaxation in our DFT code (489 atoms): 66 s on one H100."]}